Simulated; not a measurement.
{"molecule": "InBr3(C2H4)", "what": "The cross section and rate for the ionisation of tribromo(ethylene)indium by electrons, with its polarisability, in the gas", "formula": "C2H4Br3In", "ligands": {"C2H4": "ethylene"}, "about": "Each species is calculated as one molecule in vacuum, in its lowest form found. Molecules are chosen to fill series, and some have never been made.", "series": ["The ions of MBr3(C2H4), in the gas", "The ions of In(C2H4)X3, in the gas", "The ions of InBr3L (L neutral), in the gas"], "method": {"structure": "The lowest form found of the neutral, a singlet, from starts that the learned potential OrbMol-v2 proposed. It was relaxed in ωB97X-D3(BJ), in PySCF.", "cross_section": "The binary-encounter-Bethe (BEB) model of Kim and Rudd (Phys. Rev. A 50, 3954), a formula with no fitted constant, on the binding and kinetic energies of Hartree–Fock orbitals from PySCF 2.15.1. Those are in def2-TZVP. The level with the largest share (60%) of the orbital that ωB97X-D3(BJ)'s ion lacks is moved to ωB97M-V's vertical ionisation energy, as is any that lies above that, and the others keep Hartree–Fock's energies, which are often too deep. The rates depend strongly on those levels, so they're rougher than the peak. It's the total over all the ions that a collision gives, but leaves out excitation followed by autoionisation. Orbitals of like energies are listed together. Atoms beyond Ne have that basis uncontracted, and SBKJC core potentials, after Huo and Kim (Chem. Phys. Lett. 319, 576). Ionisation from those cores is left out.", "on_G₀W₀'s_levels": "The same sum, on ωB97X-D3(BJ)'s orbitals in that basis, with their binding energies from PySCF's G₀W₀ (density-fitted, by analytic continuation), and with no level moved. Each estimates a band of the photoelectron spectrum, without spin–orbit coupling, though beyond about 20 eV a real band often breaks up into satellites. Levels that DFT puts deeper than 40 eV only keep DFT's energies, and are marked so. A level's make-up is Löwdin's, in the free atoms' orbitals.", "dipole_and_polarisability": "ωB97M-V without its VV10 term, in PySCF, with all electrons in x2c-TZVPPall and diffuse functions. The polarisability is the electronic part alone, from the dipole in small static fields."}, "checks_against_measurements": ["On 13 measured peak cross sections of main-group molecules (etchants, CO2 and halides of Si, Ga, Ge and Sn), BEB on Hartree–Fock's levels is off by a mean of 1.54 Å² (20.6%), and it misses the limits that were set beforehand (20% in values, 50% in their differences, and 85% of those with the right sign). Its mean signed error is -9.8%, and its largest is 3.71 Å². Its differences between related molecules are 38% off, and 10 of the 11 that are clearly not zero have the right sign. On those 13, BEB on G₀W₀'s levels is off by 22.7%, and misses the limits too. On 7 more (alcohols, oxides of nitrogen and C2H2), which are too few to judge, the two are off by 12.5% and 20.6%, or 16.1% and 19.5% with a rough value for SiMe4.", "The rates, and the cross sections away from the peak, aren't checked.", "On 240 measured photoelectron bands up to 20 eV, of 50 small closed-shell molecules with no metal (matched in order), G₀W₀ is off by a mean of 0.24 eV (1.6%) and at most 1.0 eV, which passes the limit of 3% that was set beforehand. On 58 measured first bands of closed shells, many with heavy atoms, G₀W₀ is off by a mean of 0.15 eV (1.3%) and at most 0.5 eV, which passes the limit of 3% that was set beforehand. Radicals' aren't checked.", "On 16 measured polarisabilities (of hydrides, halides, three metallocenes and OsO4), ωB97M-V is off by a mean of 0.31 Å³ (3.6%), which passes the limit of 6% that was set beforehand, as do its trends. It had no case like this one, so this counts as unchecked."], "vertical_ionisation_energy_eV": {"ωB97M-V": 10.38, "PBE0-D3(BJ)": 9.9, "r²SCAN-D4": 9.64, "B2GP-PLYP-D3(BJ)": 10.37, "CCSD(T)": 10.45}, "Hartree–Fock_orbitals_[binding_eV,kinetic_eV,electrons]": [[11.1, 18.3, 2, "moved to the ionisation energy"], [11.2, 20.3, 2, "moved to the ionisation energy"], [11.2, 21.4, 4], [11.4, 18.7, 4], [12.6, 18.7, 4], [12.8, 21.4, 2], [15.4, 18.4, 2], [15.5, 29.0, 2], [17.8, 34.8, 2], [19.3, 25.6, 2], [23.3, 34.4, 2], [27.3, 29.1, 6], [29.7, 121.7, 4], [29.9, 79.4, 2], [30.2, 105.5, 4], [30.5, 70.6, 2], [99.2, 89.6, 6], [146.4, 59.7, 2], [307.5, 435.9, 4]], "BEB_cross_section_Å²": {"12 eV": 0.864, "15 eV": 3.96, "20 eV": 8.82, "30 eV": 14.8, "50 eV": 19.4, "70 eV": 20.0, "100 eV": 19.1, "200 eV": 14.8, "500 eV": 8.6, "1000 eV": 5.21}, "its_peak": {"eV": 67, "Å²": 20.0}, "BEB_rate_coefficient_for_Maxwellian_electrons_m³_per_s": {"kT = 2 eV": {"value": 5.6e-16, "with_the_methods'_highest_and_lowest_ionisation_energies": [5.5e-16, 7.1e-16]}, "kT = 3 eV": {"value": 4.8e-15, "with_the_methods'_highest_and_lowest_ionisation_energies": [4.8e-15, 5.6e-15]}, "kT = 5 eV": {"value": 3.1e-14, "with_the_methods'_highest_and_lowest_ionisation_energies": [3.1e-14, 3.4e-14]}, "kT = 10 eV": {"value": 1.5e-13, "with_the_methods'_highest_and_lowest_ionisation_energies": [1.5e-13, 1.6e-13]}}, "on_G₀W₀'s_levels": {"G₀W₀_levels_[binding_eV,kinetic_eV,electrons,make-up]": [[10.6, 18.8, 4, "99% Br 4p"], [10.7, 20.7, 8, "92% Br 4p"], [11.9, 19.2, 4, "86% Br 4p"], [12.3, 23.7, 2, "55% C 2p, 32% Br 4p"], [14.5, 29.3, 2, "51% C 2p, 47% H 1s"], [14.7, 19.4, 2, "44% Br 4p, 29% In 5s"], [16.3, 35.3, 2, "69% C 2p, 25% H 1s"], [17.8, 26.0, 2, "67% C 2p, 27% H 1s"], [21.0, 35.4, 2, "35% H 1s, 34% C 2s"], [23.4, 48.7, 4, "62% Br 4s, 29% In 4d"], [23.9, 52.3, 2, "57% Br 4s, 32% In 4d"], [25.6, 67.9, 2, "48% In 4d, 30% Br 4s"], [25.7, 120.8, 4, "99% In 4d"], [25.8, 85.1, 4, "70% In 4d, 26% Br 4s"], [26.4, 54.9, 2, "51% C 2s, 20% In 4d"], [86.7, 89.8, 6, "100% In 4p", "DFT's"], [129.9, 60.5, 2, "99% In 4s", "DFT's"], [281.3, 435.4, 4, "99% C 1s", "DFT's"]], "BEB_cross_section_Å²": {"12 eV": 1.19, "15 eV": 4.71, "20 eV": 9.97, "30 eV": 16.6, "50 eV": 21.4, "70 eV": 21.9, "100 eV": 20.8, "200 eV": 16.1, "500 eV": 9.34, "1000 eV": 5.65}, "its_peak": {"eV": 66, "Å²": 21.9}, "BEB_rate_coefficient_for_Maxwellian_electrons_m³_per_s": {"kT = 2 eV": 6.9e-16, "kT = 3 eV": 5.7e-15, "kT = 5 eV": 3.6e-14, "kT = 10 eV": 1.7e-13}, "agreement": "Its first level, at 10.53 eV, is within 1% of ωB97M-V's vertical ionisation energy without its spin–orbit shift. Its peak is 10% above that on Hartree–Fock's levels, and its rate at kT = 3 eV is 19% above theirs."}, "in_ωB97M-V": {"dipole_moment_D": 3.78, "mean_polarisability_Å³": 19.0}, "atoms_in_ωB97X-D3(BJ)_Å": "In 0.000 0.000 0.000; Br -2.039 -0.761 -1.113; Br 0.018 0.115 2.439; Br 1.505 1.485 -1.221; C 1.027 -2.531 0.250; C 1.474 -2.112 -0.940; H 0.041 -2.975 0.357; H 1.636 -2.460 1.144; H 2.465 -1.686 -1.056; H 0.866 -2.204 -1.835", "run_times": ["ωB97X-D3(BJ) relaxations of a neutral species, with its vibrations, and its single points in four functionals and with spin–orbit coupling, and its ions at that structure, its Hartree–Fock orbitals and its dipole in small fields, in PySCF (10 atoms): 1,529 s on 8 vCPUs (Intel Xeon).", "ωB97X-D3(BJ) single points of a neutral and its cation, with the neutral's Hartree–Fock orbitals and G0W0 levels, in PySCF (10 atoms): 233 s on 8 vCPUs (Intel Xeon)."]}